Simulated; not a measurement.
{"formula": "C15H15Cl5Cu5N3S3", "space_group": "Cm", "property": "surface energy and band edges", "of": {"face": "(0 1 0)", "termination": "H, with H at 0.12 Å, CN at 0.91 Å, C2H2 at 1.96 Å and Cl at 2.82 Å beneath it as cut"}, "method": {"name": "r²SCAN+rVV10 on a slab, with HSE06 for the band edges that are marked so", "program": "dft", "known_error": "In our tests on ten faces, ionisation energies were on average 0.4 eV off in HSE06 and 0.8 in r²SCAN, and up to 1.1 and 1.7 too low (MgO), and seven faces' affinities 0.3 and 0.4 eV off on average, and up to 0.9 and 1.2; the surface energy is untested."}, "notes": ["The band edges are the crystal's own, and leave out the face's states in the gap.", "Layers, chains or molecules can stay where the learned potential left them, with forces under the limit, so the outer atoms' moves are unsure.", "The cut isn't flat, but goes round some atoms.", "The cut breaks only hydrogen bonds, 3.7 H···Cl (2.36 Å) per nm², for the two new faces together.", "The slab is bare and stoichiometric. A learned potential (PET-OMat) chose its cut and starting positions, from which r²SCAN+rVV10 relaxed it, with its middle held. A reconstruction may have been missed.", "The remaining notes are on the crystal's structure and ground state.", "r²SCAN binds monovalent Cu in halides too weakly against divalent Cu and the metal, by 0.3 to 0.5 eV for each Cu atom in our tests against measurement. So it makes the real CuCl, CuBr and CuI unstable, and halides with less Cu too stable.", "r²SCAN+rVV10 puts Cu's and Ag's filled d levels too high, so such a compound's gap is typically 0.6 to 1.1 eV too narrow, and can close."], "structure": {"cell": {"a": 10.654, "b": 20.522, "c": 5.275, "beta": 107}, "sites": [["N", "2a", 0, 0, 0], ["N", "4b", 0.0169, 0.2301, 0.3301], ["H", "2a", 0.0693, 0, 0.9009], ["H", "4b", 0.0181, 0.1909, 0.4514], ["H", "4b", 0.1515, 0.1851, 0.1748], ["H", "4b", 0.1674, 0.281, 0.8933], ["H", "4b", 0.3294, 0.3949, 0.2508], ["H", "4b", 0.3806, 0.123, 0.1966], ["H", "4b", 0.3814, 0.2226, 0.4742], ["H", "4b", 0.4954, 0.3997, -0.0033], ["Cu", "2a", 0.5032, 0, 0.061], ["Cu", "4b", 0.1904, 0.4086, 0.6488], ["Cu", "4b", 0.3326, 0.0626, 0.6409], ["C", "2a", 0.8156, 0, 0.2699], ["C", "4b", 0.0257, 0.3373, 0.0257], ["C", "4b", 0.0952, 0.2291, 0.1712], ["C", "4b", 0.1017, 0.282, 0.0162], ["C", "4b", 0.3625, 0.4413, 0.1962], ["C", "4b", 0.4409, 0.2182, 0.3404], ["C", "4b", 0.4424, 0.1643, 0.1883], ["C", "4b", 0.4554, 0.4427, 0.0619], ["S", "2a", 0.694, 0, 0.4351], ["S", "4b", 0.0338, 0.4074, 0.8429], ["Cl", "2a", 0.33, 0, 0.2697], ["Cl", "4b", 0.1519, 0.1054, 0.6812], ["Cl", "4b", 0.3167, 0.3226, 0.6618]], "relaxed_in": "r²SCAN+rVV10", "starting_structure": "a measured one from the Crystallography Open Database", "slab": {"atoms": 138, "thickness_A": 30.8, "surface_cell": {"a": 5.27, "b": 10.65, "gamma": 73.0}}}, "values": {"surface_energy_J_per_m2": 0.34, "ionisation_energy_eV": 3.2, "electron_affinity_eV": 1.58, "ionisation_energy_hse06_eV": 3.74, "electron_affinity_hse06_eV": 1.15, "gap_at_face_eV": 1.2, "empty_surface_states_below_conduction_bottom_eV": 0.43, "tensile_surface_stress_averaged_over_directions_N_per_m": 0.2, "outer_atoms_move_out_from_slab_middle_A": {"H": -0.18}}, "ground_state": {"method": "r²SCAN+rVV10", "program": "dft", "energy_above_hull_meV_per_atom": 190, "magnetic_order": "none"}, "notes_on_the_results": {"notes": ["The remaining notes are on the crystal's structure and ground state.", "Its volume ends 6% smaller than in the measured structure from which it began. The calculation leaves out thermal and zero-point expansion."]}, "run_times": {"this_property": ["The learned potential PET-OMat, first guess at the structure, which DFT may not use (46 atoms): 23 s on 4 vCPUs (AMD EPYC).", "The learned potential PET-OMat, screening and relaxations of candidate slabs, 8 runs: from 7 s (at most 128 atoms) to 12 min (at most 200 atoms, 11 faces) on 16 vCPUs, summing to 42 min.", "r²SCAN+rVV10 single point, 23 runs: from 9 s (46 atoms, 24 k-points) to 17 min (276 atoms, 25 k-points, cell with vacuum) on 16 vCPUs, summing to 77 min.", "r²SCAN+rVV10 relaxation in a fixed cell, 2 runs (8 k-points, cell with vacuum): 76 s (138 atoms, 11 steps) and 1.8 min (92 atoms, 15 steps) on 16 vCPUs (AMD EPYC).", "r²SCAN+rVV10 single point with band energies, 3 runs: from 8 s (46 atoms, 12 k-points, bands at 1 k-point) to 3.8 min (138 atoms, 8 k-points, bands at 22 k-points, cell with vacuum) on 16 vCPUs, summing to 4.2 min.", "HSE06 single point with band energies (46 atoms, 20 k-points, bands at 2 k-points): 61 s on 32 vCPUs (Intel Xeon).", "HSE06 single point (92 atoms, 6 k-points, cell with vacuum): 4.4 min on 16 vCPUs (Intel Xeon).", "Together these used 35 vCPU-hours.", "These runs were for 8 cuts of its faces together."]}}